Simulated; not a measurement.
{"formula": "C7H9BrClNO4", "space_group": "P-1", "property": "refractive index and optical absorption", "method": {"name": "r²SCAN+rVV10 by independent particles, moved to HSE06's gap, without excitons, local fields, phonons or spin–orbit coupling", "program": "dft", "known_error": "In our tests on three crystals of molecules or rare-gas atoms the refractive index was 6 to 9% too high, partly because their relaxed cells are denser than the measured ones."}, "notes": ["Local fields, which are strong in a molecule or a molecular ion, would lower the index most along its bonds, and can halve the birefringence, though they hardly changed a carbonate's.", "The onsets rest on HSE06's gap, which is too narrow in such crystals, and leave out excitons, which lower a real edge and so take back much of that error, or reverse it. In our two tests, that gap lay 0.3 and 0.4 eV above the measured edge of absorption.", "Coordinates of k are in the reciprocal axes of the conventional cell.", "The remaining notes are on the crystal's structure and ground state.", "In a crystal of molecules, the gap in r²SCAN+rVV10 was typically 35 to 45% narrower than by G₀W₀ in our tests."], "values": {"refractive_index_at_long_wavelengths": 1.71, "electronic_permittivity": 2.94, "refractive_index_at_589_nm": 1.75, "refractive_index_at_589_nm_by_polarisation": {"at 46° from a": 1.57, "at 23° from b": 1.78, "at 22° from c": 1.87}, "birefringence_at_long_wavelengths": 0.274, "birefringence_at_589_nm": 0.306, "abbe_number": 31, "onset_of_direct_absorption_at_1_per_μm_eV": 5.21, "onset_above_band_gap_eV": 0.25, "onset_of_direct_absorption_at_10_per_μm_eV": 5.26, "direct_absorption_at_589_nm_per_μm": 0, "efficiency_of_an_ideal_solar_cell_0.5_μm_thick_by_direct_absorption_percent": 0.0}, "structure": {"cell": {"a": 4.838, "b": 6.668, "c": 15.793, "alpha": 99.02, "beta": 96.03, "gamma": 102.65}, "sites": [["C", "2i", 0.0241, 0.2682, 0.2016], ["C", "2i", 0.0102, 0.8866, 0.673], ["C", "2i", 0.0825, 0.1173, 0.2469], ["C", "2i", 0.1167, 0.5836, 0.7656], ["C", "2i", 0.1581, 0.7417, 0.6412], ["C", "2i", 0.2135, 0.5854, 0.6854], ["C", "2i", 0.3698, 0.428, 0.6502], ["H", "2i", 0.0317, -0.0022, 0.3644], ["H", "2i", 0.0664, 0.7369, 0.9302], ["H", "2i", 0.157, 0.4667, 0.8029], ["H", "2i", 0.1945, 0.0036, 0.2202], ["H", "2i", 0.1939, 0.1464, 0.096], ["H", "2i", 0.2555, 0.408, 0.1147], ["H", "2i", 0.2525, 0.3338, 0.5887], ["H", "2i", 0.3991, 0.3254, 0.6959], ["H", "2i", 0.4206, 0.4943, 0.3635], ["O", "2i", 0.1786, 0.1917, 0.9345], ["O", "2i", 0.3434, 0.6647, 0.9975], ["O", "2i", 0.4609, 0.6807, 0.1478], ["O", "2i", 0.4688, 0.9928, 0.0942], ["N", "2i", 0.1072, 0.2706, 0.1154], ["Br", "2i", 0.2966, 0.7639, 0.534], ["Cl", "2i", 0.4758, 0.2131, 0.9243]], "relaxed_in": "r²SCAN+rVV10", "starting_structure": "a measured one from the Crystallography Open Database"}, "ground_state": {"method": "r²SCAN+rVV10", "program": "dft", "energy_above_hull_meV_per_atom": 539, "magnetic_order": "none"}, "notes_on_the_results": {"notes": ["Every transition is moved up by 0.83 eV, which makes the least direct gap 5.21 eV, as in HSE06. The band gap in HSE06 is 4.96 eV, and without phonons nothing is absorbed between the two.", "The transition across r²SCAN+rVV10's least direct gap, at the zone-boundary point k = (−0.5, 0.5, 0.5), is allowed: its Kane energy 2|p|²/m is 1.15 eV, as a mean over polarisations.", "Some polarisation reaches 1 per μm at 5.21 eV, and at 5.35 eV all of them do, a spread of 0.14 eV. The first polarisation lies at 31° from a and the last at 42° from b, 90° apart.", "Up to 12 eV, the mean ε₂, smoothed by 0.1 eV, has peaks of 4.4 at 5.5 eV, 4.6 at 6.0 eV, 0.72 at 7.4 eV and 3.2 at 9.5 eV.", "The remaining notes are on the crystal's structure and ground state.", "Its volume ends 7% smaller than in the measured structure from which it began. The calculation leaves out thermal and zero-point expansion."]}, "run_times": {"this_property": ["HSE06 single point with band energies (46 atoms, 16 k-points, bands at 4 k-points): 33 s on 16 vCPUs (AMD EPYC).", "r²SCAN+rVV10 single point with independent-particle optics (46 atoms, 40 k-points, 20-point k-mesh for the optics, 195 bands, k·p interpolation between the k-points): 25 s on 16 vCPUs (AMD EPYC).", "r²SCAN+rVV10 single point with independent-particle optics (46 atoms, 40 k-points, 1 k-point for the optics, 71 empty bands): 30 s on 16 vCPUs (AMD EPYC).", "Together these used 23 vCPU-minutes."]}}